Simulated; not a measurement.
{"formula": "CuMgInTe3", "space_group": "Cm", "property": "relaxed structure and formation energy", "method": {"name": "r²SCAN+rVV10", "program": "dft", "known_error": "On compounds with a large volume per atom in our tests, it missed measured formation enthalpies by 0.06 eV per atom and volumes by 1.7% on average. Its competing phases and elements may have used one too. Put on one zero, their energies agreed within 0.13 meV per atom in nine of ten, but about one magnetic run in fifty ended in another state."}, "notes": ["A learned potential took the relaxation's first steps, and DFT finished it. No distortion of lower symmetry was looked for, except any that an order of spins or orbitals brings, so the crystal may be unstable against one.", "The values with spin–orbit coupling rest on a further run, with no atom moved. All the others leave it out.", "The hull is built from a list of measured and predicted phases of these elements, in the same method. Most of those were relaxed by a learned potential and then loosely by DFT, which in a few left the potential's cell as it was.", "In our tests the cohesive energies of 22 transition metals missed by 0.4 eV per atom on average, and a compound carries its elements' errors in proportion.", "A label such as Te1 counts that element's sites, in the structure's order.", "The formation energy is relative to fcc Cu, hcp Mg, fcc In and trigonal Te.", "Our list of phases has no other structure of this formula, so none was compared.", "r²SCAN+rVV10 puts Cu's and Ag's filled d levels too high, so such a compound's gap is typically 0.6 to 1.1 eV too narrow, and can close.", "With spin–orbit coupling a gap in r²SCAN+rVV10 is usually too narrow, so it needn't be nearer the real one than the gap without."], "values": {"formation_energy_eV_per_atom": -0.538, "energy_above_hull_meV_per_atom": 27, "cohesive_energy_eV_per_atom": 3.22, "band_gap_eV": 0.86, "gap_is_direct": true, "least_direct_gap_eV": 0.86, "density_g_per_cm3": 5.22, "volume_Å3_per_atom": 31.02, "magnetic_order": "none", "formation_energy_with_spin_orbit_eV_per_atom": -0.531, "band_gap_with_spin_orbit_eV": 0.74, "least_direct_gap_with_spin_orbit_eV": 0.74, "dimensions_of_bonding": 3, "is_polar": true, "nearest_neighbours_Å": {"Cu–Te": 2.57, "In–Te": 2.77, "Mg–Te": 2.77}, "neighbours": {"Cu": "4 Te (2 at 2.57 and 2 at 2.60 Å) [CuTe₄ tetrahedron, angles 107 to 120°]", "Mg": "4 Te (1 at 2.77, 2 at 2.78 and 1 at 2.82 Å) [MgTe₄ tetrahedron]", "In": "4 Te (1 at 2.77, 1 at 2.80 and 2 at 2.84 Å) [InTe₄ tetrahedron, angles 103 to 112°]", "Te1": "1 Cu at 2.60 Å, 1 Mg at 2.82 Å and 2 In at 2.84 Å", "Te2": "2 Cu at 2.57 Å, 1 Mg at 2.77 Å and 1 In at 2.77 Å", "Te3": "1 Cu at 2.60 Å, 2 Mg at 2.78 Å and 1 In at 2.80 Å"}, "lowest_mixture_of_other_formulas": [{"formula": "CuInTe2", "space_group": "I-42d", "share_of_atoms": 0.667, "formation_energy_eV_per_atom": -0.333, "structure_is_from": "the Materials Project"}, {"formula": "MgTe", "space_group": "P6_3mc", "share_of_atoms": 0.333, "formation_energy_eV_per_atom": -1.029, "structure_is_from": "the Materials Project"}], "energy_above_that_mixture_meV_per_atom": 27}, "structure": {"cell": {"a": 14.748, "b": 4.443, "c": 6.277, "beta": 115.18}, "sites": [["Cu", "2a", 0, 0, 0], ["Mg", "2a", 0.3384, 0, 0.3245], ["In", "2a", 0.6631, 0, 0.6373], ["Te", "2a", 0.1572, 0, 0.9131], ["Te", "2a", 0.4985, 0, 0.2042], ["Te", "2a", 0.8448, 0, 0.5957]], "relaxed_in": "r²SCAN+rVV10", "before_relaxation": {"source": "a calculated one, made by putting other elements into a structure from the Materials Project or the Crystallography Open Database and relaxing it with the learned potential PET-OMat", "space_group": "Cm", "cell": {"a": 14.908, "b": 4.526, "c": 6.342, "beta": 115.17}, "sites": [["Cu", "2a", 0, 0, 0], ["Mg", "2a", 0.3395, 0, 0.3243], ["In", "2a", 0.6643, 0, 0.6385], ["Te", "2a", 0.1579, 0, 0.9127], ["Te", "2a", 0.4994, 0, 0.2031], ["Te", "2a", 0.8458, 0, 0.5942]]}}, "notes_on_the_results": {"notes": ["Through its 4 Te, Cu shares corners with 2 Cu (Cu–Te–Cu 120°), 5 Mg and 5 In. Through its 4 Te, Mg shares corners with 5 Cu, 2 Mg (Mg–Te–Mg 106°) and 5 In. Through its 4 Te, In shares corners with 5 Cu, 5 Mg and 2 In (In–Te–In 103°).", "No moments survive from a start with parallel spins.", "The band gap is direct, at Γ."]}, "run_times": {"relaxation_and_ground_state": ["The learned potential PET-MAD, first guess at the structure, which DFT may not use (6 atoms): 9 s on 4 vCPUs (AMD EPYC).", "r²SCAN+rVV10 single point, 3 runs (6 atoms): from 8 s (64 k-points) to 20 s (192 k-points) on 4 vCPUs, summing to 39 s.", "r²SCAN+rVV10 relaxation (6 atoms, 120 k-points, 5 steps): 16 s on 4 vCPUs (AMD EPYC 9R45).", "r²SCAN+rVV10 single point with band energies, 2 runs (6 atoms, 135 k-points): 17 s (bands at 22 k-points) and 35 s (bands at 164 k-points) on 4 vCPUs (Intel Xeon).", "r²SCAN+rVV10+SOC single point with band energies (6 atoms, 64 k-points, bands at 9 k-points): 59 s on 4 vCPUs (Intel Xeon Platinum 8259CL).", "r²SCAN+rVV10+SOC single point with band energies (6 atoms, 64 k-points, with a search for the band edges over many further k-points): 10 s on 16 vCPUs (AMD EPYC).", "Together these used 14 vCPU-minutes."]}}